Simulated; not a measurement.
{"material": "amorphous SiO₂/largely crystalline HfO₂ with an oxide layer of 75% Ti and 25% Mg", "family": "dipole layers between amorphous silica and largely crystalline hafnia", "design": {"dopant": "Mg", "codopant": "Ti", "share": 75}, "added_cations_1e14_per_cm2": {"Mg": 1.81, "Ti": 5.44}, "method": "Learned potentials made this structure. NEP89 quenched the two films, and PET-MAD relaxed them, and then, with every mass set to 25 u, melted the middle of the stack at 5000 K, held it at 3200 K for 4.5 ps, cooled it to 1400 K in 9 ps and then to 100 K, and relaxed it. r²SCAN at 500 eV (PAW, Γ point, dipole correction) then relaxed it for up to 12 steps, towards 0.12 eV/Å. Atoms tagged 0 stayed where the potentials put them, and those tagged 2 moved as one body. The undoped stacks' and crystalline oxides' values were calculated beforehand in the DFT code, with the same PAW files. A threshold shift is the vacuum step of a blank, which is the same stack with a layer of HfO₂, less this stack's.", "check_against_measurements": "This method missed its check: for six elements, differences between mean shifts were 0.32 V off, where 0.25 was allowed and predicting no change gives 0.44. That supports a large change's direction, and not its size. The other quantities are unchecked. Measured with Ti alone, in other stacks: about +0.25 V for 1 nm of its oxide (Maeng et al., Applied Physics Letters 96, 082905, 2010).", "limits": "There is no silicon channel, gate metal or fixed charge, and the layer was put at the interface by hand. The potentials have no explicit long-range electrostatics. PET-MAD's energies favour large dipoles more than r²SCAN's do, so it probably exaggerates differences between layers. The slab's free faces can set its gap. The melt's height is fixed by an assumed volume for each oxide, which the added thickness mostly repeats.", "note": "This is one small glass. Its step scatters from glass to glass by 0.6 to 1.2 V, depending on the layer, so only the mean of many is a prediction. A state's shares are as the DFT code divides it among the atoms, and another division would give other shares.", "zero_of_the_shifts": "The blank only adds HfO₂ to HfO₂, which should shift nothing, yet its vacuum step lies 0.26 ± 0.05 V from that of the stack with no layer, for an unknown cause. So the zero of these shifts is unsure by about that much, and those from the blank were mostly more negative than the measured ones. This layer's mean shift is negative from the blank and positive from the stack with no layer, so the calculation doesn't show which way it moves a threshold.", "threshold_shift_of_all_cells_V": {"mean": -0.209, "standard_error": 0.064, "cells": 125, "mean_from_the_stack_with_no_layer": 0.057}, "r2SCAN": {"vacuum_step_hafnia_less_silica_eV": -1.81, "slab_gap_eV": 2.706, "highest_filled_state_shares": {"O": 0.95, "Si": 0.04, "Hf": 0.0, "Ti": 0.0, "Mg": 0.01}, "lowest_empty_state_shares": {"O": 0.18, "Si": 0.0, "Hf": 0.03, "Ti": 0.79, "Mg": 0.0}, "threshold_shift_V": 0.835, "largest_force_left_eV_per_angstrom": 0.102, "dopants": {"Mg": {"effective_coordination_number": 4.33, "oxygen_bond_angstrom": 2.071, "share_of_its_oxygens_on_Si": 0.8, "share_of_its_oxygens_on_Hf": 0.4}, "Ti": {"effective_coordination_number": 4.42, "oxygen_bond_angstrom": 1.878, "share_of_its_oxygens_on_Si": 0.27, "share_of_its_oxygens_on_Hf": 0.55}}, "Si_O_Si_bridges": 41, "oxygens_on_one_Si": 14, "O_O_bonds": 0}, "structure_from_the_learned_potentials": {"cell_angstrom": [10.5, 10.5, 29.0], "elements": "O O O O O O Si O Si Si Si O O O O O Si Si Si O O O O O O Si Si Si O O O Si O O O O Si O O O O Si O O O O Si Si O O Si Si O O Si O O O O O Si Si Si Si O O O Si O O O Si O O Hf O O Hf O Hf O O O Hf O Hf O O O O Hf O Hf Hf Hf Hf O O O O O O Hf O O O Hf O Hf O O O O Hf O O Hf Hf O O O Hf O O Hf O Hf O O O Hf Hf O O O Hf Hf O O O O Hf O O O O O O O Ti O Ti O Ti Mg O O O O Ti O Mg O O Ti Ti", "tags": "1011100110110100010100100110001000010111100100001000111100111110010101012111221222212211122121112112112221111211222212122112211221112212211122211111111111111111111111", "positions_angstrom": [[8.533, 1.677, 12.433], [5.072, 6.774, 6.588], [4.897, 6.748, 10.117], [7.736, 4.676, 11.617], [1.382, 8.146, 12.09], [7.881, 7.636, 6.251], [1.552, 8.604, 6.594], [5.498, 9.148, 10.708], [4.881, 5.237, 9.518], [4.148, 9.952, 6.426], [8.334, 0.224, 11.876], [4.233, 4.177, 10.531], [2.979, 3.093, 6.495], [4.424, 4.109, 15.84], [3.766, 5.393, 8.318], [9.77, 1.144, 8.683], [4.413, 2.364, 6.727], [5.489, 9.674, 12.273], [8.202, 1.289, 9.087], [6.476, 4.847, 9.268], [1.189, 4.68, 8.077], [5.832, 3.13, 6.419], [1.798, 0.218, 12.263], [2.469, 7.542, 7.458], [9.342, 5.638, 5.53], [0.667, 6.315, 15.615], [3.17, 1.012, 11.928], [9.357, 4.074, 5.977], [6.7, 7.83, 8.443], [0.802, 9.751, 7.457], [0.948, 6.216, 10.262], [0.252, 5.694, 8.938], [4.373, 0.968, 5.879], [9.897, 6.681, 7.938], [2.63, 5.498, 5.995], [7.276, 7.241, 10.997], [3.447, 0.871, 8.88], [9.63, 2.956, 15.216], [0.731, 9.823, 10.022], [7.915, 2.717, 9.823], [9.257, 6.613, 12.49], [7.42, 2.819, 6.699], [1.883, 1.278, 8.697], [2.914, 2.6, 12.133], [0.444, 3.66, 5.889], [4.423, 2.023, 8.315], [1.805, 4.212, 6.62], [0.62, 0.262, 8.696], [7.044, 9.975, 12.614], [3.784, 10.035, 8.019], [9.432, 7.019, 6.398], [6.34, 7.835, 6.865], [4.507, 0.424, 12.667], [9.382, 4.92, 9.625], [6.12, 7.809, 10.012], [0.901, 7.161, 16.973], [8.34, 2.939, 5.291], [7.462, 1.465, 7.632], [4.828, 8.484, 13.225], [3.655, 0.69, 10.425], [7.914, 4.318, 9.952], [7.724, 6.262, 12.211], [3.589, 4.076, 12.012], [3.541, 6.37, 7.043], [8.438, 3.956, 7.375], [7.912, 0.181, 10.229], [2.795, 9.296, 5.721], [0.552, 3.619, 14.728], [5.598, 9.187, 6.301], [9.703, 9.818, 12.098], [0.24, 7.899, 5.854], [0.759, 9.595, 11.639], [7.817, 3.086, 21.691], [4.879, 4.025, 13.028], [2.514, 6.415, 19.598], [4.342, 6.27, 14.463], [7.816, 10.088, 21.692], [3.978, 1.333, 22.188], [0.873, 10.142, 18.06], [1.313, 6.582, 23.284], [7.86, 1.335, 23.648], [10.345, 6.584, 21.89], [10.344, 3.084, 21.892], [7.722, 3.128, 19.426], [2.608, 4.832, 23.66], [1.313, 3.082, 23.284], [1.337, 4.88, 19.334], [8.68, 6.819, 17.854], [8.998, 1.384, 20.031], [7.86, 4.834, 23.647], [6.568, 3.081, 23.278], [3.748, 8.356, 20.03], [9.23, 4.833, 22.176], [2.399, 3.198, 19.583], [5.192, 4.856, 17.623], [7.555, 10.104, 19.594], [0.167, 1.332, 23.704], [3.742, 4.813, 20.158], [1.286, 8.135, 19.52], [5.421, 1.331, 23.709], [6.523, 4.995, 19.159], [6.488, 1.373, 19.614], [1.314, 10.081, 23.284], [0.166, 4.833, 23.706], [2.567, 6.586, 21.702], [6.306, 10.091, 17.721], [0.643, 6.158, 12.262], [4.032, 6.491, 18.122], [4.911, 1.37, 18.235], [10.343, 10.082, 21.893], [3.998, 1.436, 16.361], [3.754, 1.38, 19.976], [5.091, 10.082, 21.896], [6.567, 6.581, 23.277], [2.608, 1.336, 23.661], [5.42, 8.331, 23.709], [4.827, 8.438, 18.215], [9.23, 1.333, 22.176], [1.199, 1.39, 19.967], [2.565, 3.087, 21.701], [7.818, 6.586, 21.691], [7.798, 6.506, 19.632], [1.095, 4.747, 15.813], [2.608, 8.334, 23.658], [3.98, 8.332, 22.187], [9.028, 8.37, 19.968], [10.268, 8.396, 18.136], [5.42, 4.832, 23.709], [7.86, 8.334, 23.646], [8.992, 2.814, 17.848], [2.299, 10.045, 19.616], [10.438, 1.402, 18.434], [0.166, 8.331, 23.706], [5.091, 3.082, 21.896], [8.871, 4.796, 20.071], [6.567, 10.081, 23.278], [9.231, 8.332, 22.176], [9.224, 8.678, 16.274], [6.508, 8.189, 19.379], [3.916, 3.27, 18.151], [5.092, 6.581, 21.895], [3.978, 4.832, 22.188], [2.565, 10.088, 21.702], [6.386, 6.065, 16.305], [7.049, 8.494, 15.413], [6.489, 2.988, 17.533], [0.111, 4.266, 13.282], [7.159, 3.716, 14.776], [3.743, 10.12, 18.22], [8.168, 7.004, 16.072], [1.542, 2.497, 17.691], [5.4, 7.696, 14.871], [4.514, 8.385, 16.206], [7.772, 9.911, 16.441], [8.638, 3.392, 13.158], [1.338, 6.829, 14.241], [7.78, 1.01, 15.684], [6.819, 6.256, 13.573], [2.654, 5.362, 12.343], [2.937, 2.797, 16.295], [8.858, 10.27, 18.062], [3.069, 7.242, 13.234], [9.518, 6.153, 15.323], [1.799, 2.58, 14.842], [7.987, 2.756, 16.116], [5.562, 4.8, 14.449]]}, "structure_after_r2SCAN": {"cell_angstrom": [10.5, 10.5, 29.0], "elements": "O O O O O O Si O Si Si Si O O O O O Si Si Si O O O O O O Si Si Si O O O Si O O O O Si O O O O Si O O O O Si Si O O Si Si O O Si O O O O O Si Si Si Si O O O Si O O O Si O O Hf O O Hf O Hf O O O Hf O Hf O O O O Hf O Hf Hf Hf Hf O O O O O O Hf O O O Hf O Hf O O O O Hf O O Hf Hf O O O Hf O O Hf O Hf O O O Hf Hf O O O Hf Hf O O O O Hf O O O O O O O Ti O Ti O Ti Mg O O O O Ti O Mg O O Ti Ti", "tags": "1011100110110100010100100110001000010111100100001000111100111110010101012111221222212211122121112112112221111211222212122112211221112212211122211111111111111111111111", "positions_angstrom": [[8.747, 1.686, 12.324], [5.072, 6.774, 6.588], [4.971, 6.737, 10.141], [7.818, 4.698, 11.548], [1.546, 8.178, 12.018], [7.881, 7.636, 6.251], [1.552, 8.604, 6.594], [5.608, 9.195, 10.645], [4.947, 5.255, 9.461], [4.148, 9.952, 6.426], [8.465, 0.224, 11.838], [4.384, 4.124, 10.436], [2.979, 3.093, 6.495], [4.756, 4.109, 15.671], [3.766, 5.393, 8.318], [9.77, 1.144, 8.683], [4.413, 2.364, 6.727], [5.612, 9.734, 12.197], [8.202, 1.289, 9.087], [6.548, 4.9, 9.185], [1.189, 4.68, 8.077], [5.832, 3.13, 6.419], [1.864, 0.254, 12.263], [2.469, 7.542, 7.458], [9.342, 5.638, 5.53], [0.971, 6.248, 15.472], [3.248, 1.018, 11.906], [9.357, 4.074, 5.977], [6.7, 7.83, 8.443], [0.802, 9.751, 7.457], [1.029, 6.248, 10.195], [0.252, 5.694, 8.938], [4.373, 0.968, 5.879], [9.897, 6.681, 7.938], [2.63, 5.498, 5.995], [7.384, 7.28, 10.955], [3.447, 0.871, 8.88], [9.966, 2.894, 15.01], [0.771, 9.834, 10.016], [7.901, 2.719, 9.805], [9.455, 6.582, 12.36], [7.42, 2.819, 6.699], [1.883, 1.278, 8.697], [3.037, 2.615, 12.048], [0.444, 3.66, 5.889], [4.423, 2.023, 8.315], [1.805, 4.212, 6.62], [0.62, 0.262, 8.696], [7.152, 10.038, 12.595], [3.784, 10.035, 8.019], [9.432, 7.019, 6.398], [6.34, 7.835, 6.865], [4.604, 0.448, 12.625], [9.437, 4.888, 9.611], [6.182, 7.816, 10.006], [1.244, 7.064, 16.838], [8.34, 2.939, 5.291], [7.462, 1.465, 7.632], [4.995, 8.484, 13.086], [3.685, 0.629, 10.41], [7.947, 4.32, 9.889], [7.914, 6.278, 12.107], [3.766, 4.056, 11.921], [3.541, 6.37, 7.043], [8.438, 3.956, 7.375], [7.97, 0.162, 10.22], [2.795, 9.296, 5.721], [0.876, 3.569, 14.526], [5.598, 9.187, 6.301], [9.798, 9.776, 12.103], [0.24, 7.899, 5.854], [0.858, 9.607, 11.623], [8.22, 3.087, 21.406], [5.081, 3.995, 12.906], [2.852, 6.42, 19.317], [4.632, 6.255, 14.301], [8.219, 10.088, 21.406], [4.381, 1.333, 21.903], [1.243, 10.13, 17.787], [1.716, 6.582, 22.998], [8.263, 1.335, 23.363], [10.748, 6.584, 21.604], [10.747, 3.084, 21.606], [8.108, 3.126, 19.168], [3.01, 4.833, 23.374], [1.716, 3.082, 22.998], [1.705, 4.856, 19.109], [9.031, 6.82, 17.607], [9.393, 1.371, 19.755], [8.263, 4.835, 23.361], [6.97, 3.082, 22.992], [4.129, 8.354, 19.763], [9.633, 4.833, 21.89], [2.767, 3.183, 19.316], [5.502, 4.857, 17.481], [7.942, 10.099, 19.321], [0.57, 1.333, 23.419], [4.147, 4.819, 19.841], [1.661, 8.152, 19.269], [5.824, 1.332, 23.424], [6.892, 4.972, 18.95], [6.878, 1.357, 19.358], [1.716, 10.082, 22.999], [0.569, 4.834, 23.42], [2.97, 6.586, 21.417], [6.685, 10.074, 17.47], [0.86, 6.189, 12.173], [4.354, 6.512, 17.858], [5.304, 1.352, 17.978], [10.746, 10.082, 21.607], [4.396, 1.42, 16.092], [4.144, 1.369, 19.716], [5.494, 10.083, 21.611], [6.97, 6.582, 22.992], [3.011, 1.336, 23.375], [5.823, 8.332, 23.424], [5.205, 8.429, 17.967], [9.633, 1.333, 21.891], [1.573, 1.384, 19.693], [2.968, 3.087, 21.415], [8.221, 6.587, 21.405], [8.158, 6.49, 19.364], [1.431, 4.687, 15.611], [3.011, 8.335, 23.372], [4.382, 8.332, 21.901], [9.419, 8.375, 19.693], [10.622, 8.394, 17.885], [5.823, 4.832, 23.423], [8.262, 8.334, 23.36], [9.352, 2.801, 17.591], [2.674, 10.045, 19.339], [10.814, 1.387, 18.156], [0.569, 8.332, 23.42], [5.494, 3.083, 21.611], [9.26, 4.795, 19.79], [6.97, 10.082, 22.993], [9.634, 8.333, 21.89], [9.575, 8.636, 16.013], [6.886, 8.18, 19.134], [4.28, 3.213, 17.906], [5.495, 6.582, 21.609], [4.381, 4.832, 21.902], [2.968, 10.089, 21.416], [6.699, 6.064, 16.185], [7.364, 8.469, 15.214], [6.848, 2.982, 17.308], [0.394, 4.252, 13.111], [7.497, 3.752, 14.584], [4.127, 10.117, 17.963], [8.472, 6.973, 15.843], [1.916, 2.476, 17.425], [5.695, 7.69, 14.66], [4.832, 8.414, 15.982], [8.129, 9.894, 16.175], [8.925, 3.41, 13.005], [1.621, 6.83, 14.124], [8.083, 1.003, 15.431], [7.076, 6.302, 13.511], [2.872, 5.372, 12.227], [3.31, 2.759, 16.041], [9.228, 10.275, 17.774], [3.313, 7.236, 13.113], [9.838, 6.075, 15.161], [2.137, 2.544, 14.612], [8.304, 2.741, 15.896], [5.844, 4.784, 14.282]]}, "run_times": ["melt and quench of 2 cells with the learned potential PET-MAD, 64 runs (166 atoms): 2,293 to 5,733 s each on 4 vCPUs (AMD EPYC, Intel Xeon).", "r²SCAN relaxation, 127 runs (166 atoms): 90 to 1,188 s each on 16 vCPUs (AMD EPYC, Intel Xeon).", "HSE06 single point, 4 runs (166 atoms): 429 to 590 s each on 16 vCPUs (AMD EPYC)."]}